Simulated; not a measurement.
{"formula": "CaMg2Ag3", "space_group": "P4/mmm", "property": "electric field gradients and quadrupole couplings", "method": {"name": "r²SCAN", "program": "dft", "known_error": "In our tests on 74 crystals, 83 quadrupole couplings of various elements lay typically 10% from the measured ones, and within 25% four times in five, though small ones can be far off."}, "notes": ["The gradients are for atoms at rest. Vzz is the tensor's principal value of largest size. A coupling is the size of eQVzz/h, for the isotope's tabulated quadrupole moment Q (Stone, IAEA, INDC(NDS)-0833, 2021). A site's number counts its element's sites in the structure's order."], "caution": "Some of these results are doubtful; see the notes after them.", "values": {"sites": {"Ca": {"Vzz_1e21_V_per_m2": -1.47, "asymmetry": 0.0, "isotope": "43Ca", "quadrupole_coupling_size_MHz": 1.45, "highest_NQR_line_MHz": 0.312}, "Mg": {"Vzz_1e21_V_per_m2": 0.22, "asymmetry": 0.0, "Vzz_axis": "along c", "isotope": "25Mg", "quadrupole_coupling_size_MHz": 1.05, "highest_NQR_line_MHz": 0.314}, "Ag1": {"Vzz_1e21_V_per_m2": -1.91, "asymmetry": 0.0}, "Ag2": {"Vzz_1e21_V_per_m2": -1.23, "asymmetry": 0.0}}}, "structure": {"cell": {"a": 3.44, "c": 10.309}, "sites": [["Ca", "1a", 0, 0, 0], ["Mg", "2g", 0, 0, 0.3449], ["Ag", "1d", 0.5, 0.5, 0.5], ["Ag", "2h", 0.5, 0.5, 0.2017]], "relaxed_in": "r²SCAN", "starting_structure": "a calculated one from the Alexandria database"}, "ground_state": {"method": "r²SCAN", "program": "dft", "energy_above_hull_meV_per_atom": 33, "magnetic_order": "none"}, "notes_on_the_results": {"notes": ["At Ca, Ag1 and Ag2, a coarser mesh of k-points may change the gradient by up to a quarter, or by 0.04 × 10²¹ V/m² where it is small."]}, "run_times": {"this_property": ["r²SCAN single point with electric field gradients (6 atoms, 3,240 k-points): 11 s on 16 vCPUs (AMD EPYC).", "r²SCAN single point with electric field gradients (6 atoms, 1,568 k-points): 18 s on 4 vCPUs (AMD EPYC).", "Together these used 4.1 vCPU-minutes."]}}